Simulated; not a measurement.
{"formula": "K3TiBr6", "space_group": "P2_1/c", "property": "magnetic ordering temperature, exchange couplings and magnons", "method": {"name": "r²SCAN+U+rVV10 (U = 1.4 eV on Ti) fit to collinear orders' energies, with a classical Monte Carlo", "program": "The DFT code and UppASD 6.0.2", "known_error": "On oxides and fluorides with a U it was mostly too low, and came within a quarter of the measured ordering temperature for 7 of 9 in our first test but only 1 of 11 in a second, where it gave 0.1 to 2 times the measured one, and it was far too high for a ferromagnetic iodide."}, "notes": ["These values belong to the calculated collinear order, which may well not be the real one, and another order would have others.", "The couplings are from the energies of collinear orders, with the relaxed crystal held. 13 runs were made, in cells of up to 40 atoms. The k-meshes have 9 to 18 points.", "The Curie–Weiss temperature is much rougher than an ordering temperature, and can have the wrong sign where couplings compete.", "A coupling's neighbours are the number of such pairs that an atom of its first site has, on average.", "With the same couplings, quantum spins S would have mean-field and Curie–Weiss temperatures (S + 1)/S times as large as these classical ones.", "With a U the couplings and magnons may still be too strong. Classical spins order too low, which can hide that in the temperature.", "The remaining notes are on the crystal's structure and ground state.", "In our tests on five chlorides and bromides, the gap in r²SCAN with a U was up to 1.5 eV too narrow.", "r²SCAN+U+rVV10 can choose the wrong magnetic order, or give one to a crystal that really has none.", "A U can give moments to a compound with one d electron that really has none, as it does the metal SrVO₃, and VO₂, whose ions really pair."], "caution": "The crystal's structure or ground state is in some doubt; see the notes after the results.", "values": {"curie_temperature_K": 0.89, "mean_field_temperature_K": 1.2, "curie_weiss_temperature_K": 1.2, "model_keeps_the_order": true, "magnon_bandwidth_meV": 1.1, "spin_wave_stiffness_meV_Å2": 5.5, "exchange_stiffness_pJ_per_m": 0.01, "mean_spins_with_what_they_induce_μB": {"Ti": 1.0}, "chief_couplings": [{"pair": "Ti–Ti", "distance_Å": 7.35, "neighbours": 2, "J_meV": 0.02}, {"pair": "Ti–Ti", "distance_Å": 7.7, "neighbours": 4, "J_meV": 0.05}, {"pair": "Ti–Ti", "distance_Å": 7.7, "neighbours": 4, "J_meV": 0.02}, {"pair": "Ti–Ti", "distance_Å": 8.11, "neighbours": 2, "J_meV": -0.01}]}, "structure": {"cell": {"a": 7.353, "b": 8.111, "c": 13.082, "beta": 124.06}, "sites": [["K", "2a", 0, 0, 0], ["K", "4e", 0.2957, 0.0929, 0.7566], ["Ti", "2d", 0.5, 0, 0.5], ["Br", "4e", 0.1569, 0.0349, 0.2778], ["Br", "4e", 0.2599, 0.662, 0.0547], ["Br", "4e", 0.4081, 0.2189, 0.0622]], "relaxed_in": "r²SCAN+U+rVV10 (U = 1.4 eV on Ti)", "starting_structure": "a calculated one from the Alexandria database"}, "ground_state": {"method": "r²SCAN+U+rVV10", "program": "dft", "energy_above_hull_meV_per_atom": 0, "magnetic_order": "ferromagnetic", "kind_of_order_is_decided_in_this_method": false}, "notes_on_the_results": {"notes": ["They are fitted to E = −Σ J e·e over pairs of unit vectors, so a positive J favours parallel spins. There are 4 couplings, out to 8.1 Å, which take in those of longer bonds. The fit misses the energies by 0.00 meV per spin, where those energies span 0.29 meV per spin.", "All of one atom's couplings add up to: Ti +0.30 meV.", "In the model this order is stable against every small turn, so no spiral, canting or other order lies lower.", "The magnons are from linear spin-wave theory without anisotropy. Their stiffness is the geometric mean of three principal values that run from 3.9 to 9.5 meV Å².", "The remaining notes are on the crystal's structure and ground state.", "The magnetic order is undecided, since the lowest states are too close to rank with confidence. The spins lie 7.4 Å or more apart and hardly couple, so they would be paramagnetic at all but the lowest temperatures.", "The gap depends on the order: in r²SCAN+U+rVV10 and on the same k-points, another state, with opposed spins and no net moment, has a gap that is 0.06 eV wider."]}, "run_times": {"this_property": ["r²SCAN+U+rVV10 single point, 13 runs (spin-polarised): from 13 s (20 atoms, 18 k-points) to 69 s (40 atoms, 12 k-points) on 16 vCPUs (Intel Xeon), summing to 8.3 min.", "UppASD, classical Heisenberg Monte Carlo temperature scan with the model's ground state and spin waves (2 spins and 12 couplings per cell, supercells of some thousands of spins): 25 s on 16 vCPUs (AMD EPYC).", "Together these used 2.3 vCPU-hours."]}}